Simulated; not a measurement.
{"molecule": "SiEt(NMe2)3", "what": "The cross section and rate for the ionisation of tris(dimethylamino)(ethyl)silane by electrons, with its polarisability, in the gas", "formula": "C8H23N3Si", "ligands": {"Et": "ethyl", "NMe2": "dimethylamido"}, "about": "Each species is calculated as one molecule in vacuum, in its lowest form found. Molecules are chosen to fill series, and some have never been made.", "series": ["The ions of Si(NMe2)3X, in the gas", "The ions of SiEtX3, in the gas", "The ions of SiEt₄₋ₙ(NMe2)ₙ, in the gas", "The ions of SiEt(NMe2)ₙ, in the gas"], "method": {"structure": "The lowest form found of the neutral, a singlet, from starts that the learned potential OrbMol-v2 proposed. It was relaxed in ωB97X-D3(BJ), in PySCF.", "cross_section": "The binary-encounter-Bethe (BEB) model of Kim and Rudd (Phys. Rev. A 50, 3954), a formula with no fitted constant, on the binding and kinetic energies of Hartree–Fock orbitals from PySCF 2.15.1. Those are in def2-TZVP. The level with the largest share (100%) of the orbital that ωB97X-D3(BJ)'s ion lacks is moved to ωB97M-V's vertical ionisation energy, as is any that lies above that, and the others keep Hartree–Fock's energies, which are often too deep. The rates depend strongly on those levels, so they're rougher than the peak. It's the total over all the ions that a collision gives, but leaves out excitation followed by autoionisation. Orbitals of like energies are listed together. Atoms beyond Ne have that basis uncontracted, and SBKJC core potentials, after Huo and Kim (Chem. Phys. Lett. 319, 576). Ionisation from those cores is left out.", "on_G₀W₀'s_levels": "The same sum, on ωB97X-D3(BJ)'s orbitals in that basis, with their binding energies from PySCF's G₀W₀ (density-fitted, by analytic continuation), and with no level moved. Each estimates a band of the photoelectron spectrum, without spin–orbit coupling, though beyond about 20 eV a real band often breaks up into satellites. Levels that DFT puts deeper than 40 eV only keep DFT's energies, and are marked so. A level's make-up is Löwdin's, in the free atoms' orbitals.", "dipole_and_polarisability": "ωB97M-V without its VV10 term, in PySCF, with all electrons in x2c-TZVPPall and diffuse functions. The polarisability is the electronic part alone, from the dipole in small static fields."}, "checks_against_measurements": ["On 13 measured peak cross sections of main-group molecules (etchants, CO2 and halides of Si, Ga, Ge and Sn), BEB on Hartree–Fock's levels is off by a mean of 1.54 Å² (20.6%), and it misses the limits that were set beforehand (20% in values, 50% in their differences, and 85% of those with the right sign). Its mean signed error is -9.8%, and its largest is 3.71 Å². Its differences between related molecules are 38% off, and 10 of the 11 that are clearly not zero have the right sign. On those 13, BEB on G₀W₀'s levels is off by 22.7%, and misses the limits too. On 7 more (alcohols, oxides of nitrogen and C2H2), which are too few to judge, the two are off by 12.5% and 20.6%, or 16.1% and 19.5% with a rough value for SiMe4.", "The rates, and the cross sections away from the peak, aren't checked.", "On 240 measured photoelectron bands up to 20 eV, of 50 small closed-shell molecules with no metal (matched in order), G₀W₀ is off by a mean of 0.24 eV (1.6%) and at most 1.0 eV, which passes the limit of 3% that was set beforehand. On 58 measured first bands of closed shells, many with heavy atoms, G₀W₀ is off by a mean of 0.15 eV (1.3%) and at most 0.5 eV, which passes the limit of 3% that was set beforehand. Radicals' aren't checked.", "On 16 measured polarisabilities (of hydrides, halides, three metallocenes and OsO4), ωB97M-V is off by a mean of 0.31 Å³ (3.6%), which passes the limit of 6% that was set beforehand, as do its trends. It had no case like this one, so this counts as unchecked."], "vertical_ionisation_energy_eV": {"ωB97M-V": 7.64, "PBE0-D3(BJ)": 7.23, "r²SCAN-D4": 6.94, "B2GP-PLYP-D3(BJ)": 7.44}, "Hartree–Fock_orbitals_[binding_eV,kinetic_eV,electrons]": [[8.9, 43.9, 2, "moved to the ionisation energy"], [9.3, 41.5, 2], [10.1, 39.8, 2], [11.6, 32.1, 2], [13.0, 35.7, 4], [13.2, 31.6, 2], [13.6, 33.1, 6], [13.9, 32.7, 2], [14.4, 27.7, 8], [15.4, 28.4, 2], [15.9, 26.7, 2], [15.9, 33.0, 4], [16.3, 31.7, 2], [16.6, 28.1, 4], [17.0, 25.4, 2], [17.5, 27.8, 4], [18.7, 30.6, 2], [22.4, 34.4, 2], [22.5, 38.6, 4], [23.7, 32.6, 2], [25.6, 36.7, 6], [27.5, 33.6, 2], [32.0, 47.2, 4], [32.7, 43.8, 2], [305.6, 436.0, 16], [422.3, 601.8, 6]], "BEB_cross_section_Å²": {"8 eV": 0.0705, "10 eV": 0.583, "12 eV": 1.5, "15 eV": 3.79, "20 eV": 10.4, "30 eV": 20.6, "50 eV": 29.4, "70 eV": 31.4, "100 eV": 30.7, "200 eV": 24.4, "500 eV": 14.3, "1000 eV": 8.67}, "its_peak": {"eV": 76, "Å²": 31.5}, "BEB_rate_coefficient_for_Maxwellian_electrons_m³_per_s": {"kT = 2 eV": {"value": 9e-16, "with_the_methods'_highest_and_lowest_ionisation_energies": [9e-16, 1.2e-15]}, "kT = 3 eV": {"value": 6.2e-15, "with_the_methods'_highest_and_lowest_ionisation_energies": [6.2e-15, 7.3e-15]}, "kT = 5 eV": {"value": 3.9e-14, "with_the_methods'_highest_and_lowest_ionisation_energies": [3.9e-14, 4.2e-14]}, "kT = 10 eV": {"value": 2.1e-13, "with_the_methods'_highest_and_lowest_ionisation_energies": [2.1e-13, 2.1e-13]}}, "on_G₀W₀'s_levels": {"G₀W₀_levels_[binding_eV,kinetic_eV,electrons,make-up]": [[7.9, 45.0, 2, "76% N 2p"], [8.3, 42.5, 2, "68% N 2p"], [9.0, 40.6, 2, "66% N 2p"], [10.7, 32.8, 2, "51% C 2p"], [12.0, 37.7, 2, "34% N 2p, 31% C 2p"], [12.1, 36.7, 2, "36% C 2p, 28% N 2p"], [12.3, 31.4, 2, "47% C 2p, 38% H 1s"], [12.7, 33.5, 6, "57% C 2p, 32% H 1s"], [13.0, 33.1, 2, "60% C 2p, 28% H 1s"], [13.6, 28.3, 8, "56% C 2p, 36% H 1s"], [14.4, 28.8, 2, "62% C 2p, 26% H 1s"], [14.6, 35.4, 2, "50% C 2p, 27% N 2p"], [14.7, 27.7, 2, "60% C 2p, 28% H 1s"], [14.9, 31.4, 4, "52% C 2p, 23% H 1s"], [15.3, 29.3, 4, "51% C 2p, 24% H 1s"], [15.6, 25.9, 2, "52% C 2p, 22% H 1s"], [16.0, 27.9, 4, "44% C 2p, 26% N 2p"], [17.1, 31.5, 2, "36% C 2p, 28% N 2p"], [20.0, 38.3, 6, "33% H 1s, 28% C 2s"], [21.0, 32.6, 2, "26% C 2s, 24% H 1s"], [22.7, 37.9, 6, "47% C 2s, 31% H 1s"], [23.9, 34.3, 2, "58% C 2s, 27% H 1s"], [27.2, 47.9, 4, "44% N 2s, 25% C 2s"], [27.8, 44.0, 2, "45% N 2s, 22% C 2s"], [279.7, 435.5, 16, "99% C 1s", "DFT's"], [391.3, 601.3, 6, "100% N 1s", "DFT's"]], "BEB_cross_section_Å²": {"8 eV": 0.0173, "10 eV": 0.848, "12 eV": 1.99, "15 eV": 5.32, "20 eV": 13.3, "30 eV": 24.8, "50 eV": 34.0, "70 eV": 35.8, "100 eV": 34.6, "200 eV": 27.2, "500 eV": 15.8, "1000 eV": 9.53}, "its_peak": {"eV": 72, "Å²": 35.8}, "BEB_rate_coefficient_for_Maxwellian_electrons_m³_per_s": {"kT = 2 eV": 1.2e-15, "kT = 3 eV": 8.3e-15, "kT = 5 eV": 5e-14, "kT = 10 eV": 2.5e-13}, "agreement": "Its first level, at 7.90 eV, is 3% above ωB97M-V's vertical ionisation energy. Its peak is 14% above that on Hartree–Fock's levels, and its rate at kT = 3 eV is 33% above theirs."}, "in_ωB97M-V": {"dipole_moment_D": 0.4, "mean_polarisability_Å³": 22.2}, "atoms_in_ωB97X-D3(BJ)_Å": "Si 0.000 0.000 0.000; C -2.819 0.168 -0.200; C -1.623 -0.687 -0.641; H -3.778 -0.253 -0.543; H -2.865 0.245 0.898; H -2.746 1.195 -0.590; H -1.621 -0.809 -1.737; H -1.721 -1.707 -0.228; C 2.585 -0.926 0.163; N 1.236 -1.168 -0.309; C 1.187 -2.109 -1.408; H 3.238 -0.500 -0.625; H 2.574 -0.225 1.010; H 3.057 -1.865 0.510; H 0.150 -2.299 -1.717; H 1.627 -3.080 -1.112; H 1.747 -1.753 -2.297; C 1.327 2.411 -0.237; N 0.233 1.571 -0.686; C -0.208 1.908 -2.023; H 1.644 2.122 0.775; H 1.022 3.474 -0.205; H 2.210 2.340 -0.904; H -1.045 1.269 -2.335; H -0.556 2.957 -2.069; H 0.599 1.797 -2.775; C 0.248 -0.836 2.639; N 0.014 0.248 1.706; C -0.555 1.422 2.336; H 0.655 -1.710 2.112; H 0.970 -0.539 3.424; H -0.684 -1.147 3.151; H -0.783 2.188 1.583; H -1.494 1.184 2.875; H 0.143 1.859 3.075", "run_times": ["ωB97X-D3(BJ) relaxations of a neutral species, with its vibrations, and its single points in four functionals and with spin–orbit coupling, and its ions at that structure, its Hartree–Fock orbitals and its dipole in small fields, in PySCF (35 atoms): 2,507 s on 16 vCPUs (AMD EPYC).", "ωB97X-D3(BJ) single points of a neutral and its cation, with the neutral's Hartree–Fock orbitals and G0W0 levels, in PySCF (35 atoms): 470 s on 16 vCPUs (AMD EPYC)."]}